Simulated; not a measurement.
{"series": "Hf_ad in monolayer WSe₂", "what_changes": "the biaxial strain", "about": "These values are gathered from the members' own records, and the series may have further members that aren't given here. A pair of members is compared in the methods that have both. The methods disagree on it if two put it in opposite orders, each by more than any stated margin, and it's otherwise too close to tell if one is within that margin. Signs are counted likewise. A percentage is null where the mean size is within the margin. Agreement between methods doesn't show that they're right.", "quantities": [{"quantity": "the neutral defect's formation energy, with every element from its own phase, in eV", "methods_and_checks": ["Plane-wave DFT, of single defects or pairs in free-standing monolayers, in cells of 72 to 252 sites at Γ, with no spin–orbit coupling. Each charge's lowest shape and spin was searched for, and charged cells are corrected to a lone defect. HSE06, r²SCAN+rVV10 and rev-vdW-DF2 are relaxed on their own lattices. The screened hybrid, whose exact exchange follows the sheet's screening, is a single point on HSE06's structure. X_Y is X on a site of Y, v a vacancy, ad an adatom and i an interstitial. The levels missed their lab check, by about 15% of the gap against 12 that were measured on substrates, and ordered those no better than chance. HSE06's type of doping was right in 24 of 26 cases. No formation energy was checked against a measurement."], "members": [{"member": "-2%", "note": "At the charge 0 the same atoms were 2.8 eV lower as another defect, in HSE06, which isn't counted.", "HSE06": 4.97, "r²SCAN+rVV10": 4.93, "rev-vdW-DF2": 4.69}, {"member": "0%", "note": "At the charge 0, r²SCAN+rVV10 has another shape or spin than HSE06, and rev-vdW-DF2 starts from that. At the charge 0 the same atoms were 2.5 eV lower as another defect, in HSE06, which isn't counted.", "HSE06": 4.96, "r²SCAN+rVV10": 4.9, "rev-vdW-DF2": 4.85}, {"member": "+2%", "note": "In HSE06 the neutral adatom has moved one of the sheet's atoms 2.0 Å off its site, so this isn't a plain adatom's value.", "HSE06": 2.58, "r²SCAN+rVV10": 2.56, "rev-vdW-DF2": 2.49}, {"member": "+4%", "note": "In HSE06 the neutral adatom has moved one of the sheet's atoms 1.9 Å off its site, so this isn't a plain adatom's value.", "HSE06": 2.35, "r²SCAN+rVV10": 2.37, "rev-vdW-DF2": 2.33}], "agreement": {"margin": 0.1, "all methods": {"on_each_member's_sign": {"agree": 4, "disagree": 0}, "on_each_pair's_order": {"agree": 5, "disagree": 0, "too_close_to_tell": 1}}, "r²SCAN+rVV10 against HSE06": {"on_each_member's_sign": {"agree": 4, "disagree": 0}, "on_each_pair's_order": {"agree": 5, "disagree": 0, "too_close_to_tell": 1}, "mean_difference": -0.025, "mean_absolute_difference_as_percent_of_the_mean_size": 0.9, "mean_absolute_difference_in_changes_between_members_as_percent_of_their_mean_size": 2.5}, "rev-vdW-DF2 against HSE06": {"on_each_member's_sign": {"agree": 4, "disagree": 0}, "on_each_pair's_order": {"agree": 5, "disagree": 0, "too_close_to_tell": 1}, "mean_difference": -0.125, "mean_absolute_difference_as_percent_of_the_mean_size": 3.4, "mean_absolute_difference_in_changes_between_members_as_percent_of_their_mean_size": 7.8}}}, {"quantity": "the (+1/0) level, in eV above the middle of each method's own gap", "methods_and_checks": ["Plane-wave DFT, of single defects or pairs in free-standing monolayers, in cells of 72 to 252 sites at Γ, with no spin–orbit coupling. Each charge's lowest shape and spin was searched for, and charged cells are corrected to a lone defect. HSE06, r²SCAN+rVV10 and rev-vdW-DF2 are relaxed on their own lattices. The screened hybrid, whose exact exchange follows the sheet's screening, is a single point on HSE06's structure. X_Y is X on a site of Y, v a vacancy, ad an adatom and i an interstitial. The levels missed their lab check, by about 15% of the gap against 12 that were measured on substrates, and ordered those no better than chance. HSE06's type of doping was right in 24 of 26 cases. No formation energy was checked against a measurement."], "members": [{"member": "-2%", "note": "HSE06's gap is 2.15 eV. At the charge 0 the same atoms were 2.8 eV lower as another defect, in HSE06, which isn't counted.", "HSE06": 0.12, "screened hybrid": 0.17, "r²SCAN+rVV10": 0.11, "rev-vdW-DF2": -0.16}, {"member": "0%", "note": "HSE06's gap is 2.08 eV. At the charge 0, r²SCAN+rVV10 has another shape or spin than HSE06, and rev-vdW-DF2 starts from that. At the charge 0 the same atoms were 2.5 eV lower as another defect, in HSE06, which isn't counted.", "HSE06": 0.22, "screened hybrid": 0.28, "r²SCAN+rVV10": 0.2, "rev-vdW-DF2": 0.05}, {"member": "+2%", "note": "No such level was found in or near the gap."}, {"member": "+4%", "note": "HSE06's gap is 1.49 eV. In HSE06 the neutral adatom has moved one of the sheet's atoms 1.9 Å off its site, so this isn't a plain adatom's value.", "HSE06": -0.85, "screened hybrid": -0.82, "r²SCAN+rVV10": -0.84, "rev-vdW-DF2": -0.8}], "agreement": {"margin": 0.1, "all methods": {"on_each_member's_sign": {"agree": 1, "disagree": 1, "too_close_to_tell": 1}, "on_each_pair's_order": {"agree": 2, "disagree": 0, "too_close_to_tell": 1}}, "screened hybrid against HSE06": {"on_each_member's_sign": {"agree": 3, "disagree": 0}, "on_each_pair's_order": {"agree": 2, "disagree": 0, "too_close_to_tell": 1}, "mean_difference": 0.0467, "mean_absolute_difference_as_percent_of_the_mean_size": 11.8, "mean_absolute_difference_in_changes_between_members_as_percent_of_their_mean_size": 2.8}, "r²SCAN+rVV10 against HSE06": {"on_each_member's_sign": {"agree": 3, "disagree": 0}, "on_each_pair's_order": {"agree": 2, "disagree": 0, "too_close_to_tell": 1}, "mean_difference": -0.00667, "mean_absolute_difference_as_percent_of_the_mean_size": 3.4, "mean_absolute_difference_in_changes_between_members_as_percent_of_their_mean_size": 2.8}, "rev-vdW-DF2 against HSE06": {"on_each_member's_sign": {"agree": 1, "disagree": 1, "too_close_to_tell": 1}, "on_each_pair's_order": {"agree": 2, "disagree": 0, "too_close_to_tell": 1}, "mean_difference": -0.133, "mean_absolute_difference_as_percent_of_the_mean_size": 42.0, "mean_absolute_difference_in_changes_between_members_as_percent_of_their_mean_size": 30.8}}}, {"quantity": "the (0/-1) level, in eV above the middle of each method's own gap", "methods_and_checks": ["Plane-wave DFT, of single defects or pairs in free-standing monolayers, in cells of 72 to 252 sites at Γ, with no spin–orbit coupling. Each charge's lowest shape and spin was searched for, and charged cells are corrected to a lone defect. HSE06, r²SCAN+rVV10 and rev-vdW-DF2 are relaxed on their own lattices. The screened hybrid, whose exact exchange follows the sheet's screening, is a single point on HSE06's structure. X_Y is X on a site of Y, v a vacancy, ad an adatom and i an interstitial. The levels missed their lab check, by about 15% of the gap against 12 that were measured on substrates, and ordered those no better than chance. HSE06's type of doping was right in 24 of 26 cases. No formation energy was checked against a measurement."], "members": [{"member": "-2%", "note": "HSE06's gap is 2.15 eV. At the charge -1, r²SCAN+rVV10 has another shape or spin than HSE06, and rev-vdW-DF2 starts from that. At the charge 0 the same atoms were 2.8 eV lower as another defect, in HSE06, which isn't counted.", "HSE06": 1.24, "screened hybrid": 1.19, "r²SCAN+rVV10": 1.01, "rev-vdW-DF2": 1.08}, {"member": "0%", "note": "HSE06's gap is 2.08 eV. At the charge 0, r²SCAN+rVV10 has another shape or spin than HSE06, and rev-vdW-DF2 starts from that. At the charge 0 the same atoms were 2.5 eV lower as another defect, in HSE06, which isn't counted. At the charge -1 the same atoms were 3.4 eV lower as another defect, in HSE06, which isn't counted.", "HSE06": 1.26, "screened hybrid": 1.14, "r²SCAN+rVV10": 1.08, "rev-vdW-DF2": 0.94}, {"member": "+2%", "note": "No such level was found in or near the gap."}, {"member": "+4%", "note": "No such level was found in or near the gap."}], "agreement": {"margin": 0.1, "all methods": {"on_each_member's_sign": {"agree": 2, "disagree": 0}, "on_each_pair's_order": {"agree": 0, "disagree": 0, "too_close_to_tell": 1}}, "screened hybrid against HSE06": {"on_each_member's_sign": {"agree": 2, "disagree": 0}, "on_each_pair's_order": {"agree": 0, "disagree": 0, "too_close_to_tell": 1}, "mean_difference": -0.085, "mean_absolute_difference_as_percent_of_the_mean_size": 6.8, "mean_absolute_difference_in_changes_between_members_as_percent_of_their_mean_size": null}, "r²SCAN+rVV10 against HSE06": {"on_each_member's_sign": {"agree": 2, "disagree": 0}, "on_each_pair's_order": {"agree": 0, "disagree": 0, "too_close_to_tell": 1}, "mean_difference": -0.205, "mean_absolute_difference_as_percent_of_the_mean_size": 16.4, "mean_absolute_difference_in_changes_between_members_as_percent_of_their_mean_size": null}, "rev-vdW-DF2 against HSE06": {"on_each_member's_sign": {"agree": 2, "disagree": 0}, "on_each_pair's_order": {"agree": 0, "disagree": 0, "too_close_to_tell": 1}, "mean_difference": -0.24, "mean_absolute_difference_as_percent_of_the_mean_size": 19.2, "mean_absolute_difference_in_changes_between_members_as_percent_of_their_mean_size": null}}}]}